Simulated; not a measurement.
{"formula": "Rb3AuClF", "space_group": "P2_1/m", "property": "Bader charges", "method": {"name": "r²SCAN+rVV10, with Bader's analysis of the density", "program": "our DFT code", "known_error": "In our tests on over 100 crystals, our DFT code's and VASP's mean charges of an element differed by 0.01 e in the median, and by about 0.3 e at most, in perchlorates, where our DFT code's match a calculation with all the electrons."}, "notes": ["A Bader charge is not an oxidation state: in a salt it's usually smaller, and in an alloy it also counts how the atoms share the space.", "Our own script averages the atoms' charges, and gives any maximum of the density on a bond between two like atoms of a non-metal or metalloid to those atoms.", "The values leave out spin–orbit coupling.", "The remaining notes are on the crystal's structure and ground state.", "In our tests on compounds of Rh, Ir, Pd, Pt or Au with oxygen or a halogen, the gap in r²SCAN+rVV10 was typically 30 to 50% narrower than HSE06's, which may itself be too wide."], "values": {"mean_charges_e": {"Rb": 0.84, "Au": -0.78, "Cl": -0.85, "F": -0.88}, "mean_basin_volumes_Å3": {"Rb": 27.8, "Au": 49.5, "Cl": 39.5, "F": 18.7}}, "structure": {"cell": {"a": 7.799, "b": 4.619, "c": 11.014, "beta": 102.8}, "sites": [["Rb", "2e", 0.0459, 0.25, 0.1744], ["Rb", "2e", 0.1968, 0.25, 0.5345], ["Rb", "2e", 0.5632, 0.25, 0.1872], ["Au", "2e", 0.6507, 0.25, 0.6607], ["Cl", "2e", 0.2397, 0.25, 0.9392], ["F", "2e", 0.8779, 0.25, 0.3606]], "relaxed_in": "r²SCAN+rVV10", "starting_structure": "a calculated one from the Alexandria database"}, "ground_state": {"method": "r²SCAN+rVV10", "program": "our DFT code", "energy_above_hull_meV_per_atom": 63, "magnetic_order": "none"}, "run_times": {"this_property": ["Our DFT code, r²SCAN+rVV10 single point with Bader charges (12 atoms, 96 k-points): 12 s on 16 vCPUs (Intel Xeon)."]}}